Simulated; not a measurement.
{"formula": "Cd8Te7Se", "space_group": "F-43m", "property": "lattice thermal conductivity", "of": {"temperature_K": 300}, "method": {"name": "the phonons' Boltzmann equation with three-phonon, four-phonon and isotope scattering, and wave-like tunnelling between branches, on forces from r²SCAN+rVV10", "program": "The DFT code, phono3py 4.13 and FourPhonon 1.3, with our own scripts for the force constants", "known_error": "In our test of r²SCAN near 300 K on 44 crystals that are bonded in three dimensions, it lay typically 13% above single crystals' measured values and 50% above polycrystals', and one in ten was off by a factor of 2."}, "notes": ["The conductivity is the ordered model's. Scattering by disorder is left out, so the disordered alloy's may be several times lower, above all where it mixes unlike masses.", "The conductivity is a mean over directions, for the perfect lattice as it is at 0 K, whether or not that survives to this temperature.", "The force constants were fitted to the forces in 54 randomly displaced supercells, with Born charges found by perturbation theory with r²SCAN.", "The strongest bonds set the cubic forces' share, which says little of a loosely held atom.", "The carriers' medians are weighted by the heat that each mode carries, and that of the free path needn't be the product of the other two. These medians follow whichever modes still carry the heat, so more scattering can raise them.", "Branches are counted from the lowest at each wavevector.", "The phonons' mesh has 343 wavevectors, and a listed mode's share of the heat is that of all its equivalent wavevectors together. The modes nearest Γ also stand for the longer waves that the mesh misses, so their shares, and those of the lowest frequencies, depend on the mesh. The four-phonon rates are sampled at random, so the lifetime and share of a mode that is scattered mostly that way can be far off.", "Tunnelling between branches is in the conductivity, and is left out of the shares of the heat and of the medians. Tunnelling isn't calculated again for any figure in grains, with one isotope or without four-phonon scattering.", "The grains' walls are taken to scatter every phonon.", "This cell is nearly made up of copies of a smaller one, whose branches it folds together, so tunnelling's share isn't settled. In our test, on structures that a learned potential relaxed and with its forces, practically pure MgO, Si and AlN in cells of 16 to 64 atoms got 11 to 25% less conductivity than in their own cells, and up to 22% of it counted as tunnelling, against under 1%.", "Wavevectors q are in the reciprocal axes of the conventional cell.", "The values leave out spin–orbit coupling.", "The remaining notes are on the crystal's structure and ground state.", "Without spin–orbit coupling, a narrow gap in r²SCAN+rVV10 of a compound of Sb, Te, Hg or Tl can be too wide as well as too narrow.", "With spin–orbit coupling a gap in r²SCAN+rVV10 is usually too narrow, so it needn't be nearer the real one than the gap without."], "caution": "The crystal's structure or ground state is in some doubt; see the notes after the results.", "structure": {"cell": {"a": 12.931}, "sites": [["Cd", "16e", 0.1254, 0.1254, 0.1254], ["Cd", "16e", 0.6201, 0.6201, 0.6201], ["Te", "4a", 0, 0, 0], ["Te", "24g", 0.5011, 0.25, 0.25], ["Se", "4b", 0.5, 0.5, 0.5]], "relaxed_in": "r²SCAN+rVV10", "starting_structure": "an ordered model of a disordered alloy, made by putting other elements into a structure from the Materials Project or the Crystallography Open Database and relaxing it with the learned potential PET-OMat"}, "values": {"conductivity_W_per_m_K": 3.7, "isotopically_pure_conductivity_W_per_m_K": 3.8, "conductivity_in_100_nm_grains_W_per_m_K": 1.9, "lattice_thermal_diffusivity_mm2_per_s": 3.1, "isochoric_heat_capacity_MJ_per_m3_K": 1.19, "heat_carriers": {"median_free_path_nm": 110, "median_speed_km_per_s": 1.6, "median_lifetime_ps": 96, "percent_of_heat_capacity_that_carries_half_the_heat": 0.76}, "frequency_below_which_heat_is_carried_cm-1": {"50%": 23, "90%": 52}, "percent_of_heat_by_frequency_cm-1": {"0 to 10": 8, "10 to 20": 22, "20 to 30": 39, "30 to 40": 12, "40 to 50": 5, "50 to 60": 6, "60 to 70": 2, "70 to 80": 1, "80 to 90": 2, "over 90": 3}, "percent_of_heat_by_branch": {"1": 21, "2": 23, "3": 24, "4": 3, "5": 0, "6": 1, "7 to 48": 27}, "modes_that_carry_the_most_heat": [{"branch": 3, "at": "q = (1/7, 1/7, 1/7)", "equivalent_wavevectors": 8, "frequency_cm-1": 23, "speed_km_per_s": 3.4, "lifetime_ps": 140, "percent_of_heat": 14.9}, {"branch": 3, "at": "q = (2/7, 0, 0)", "equivalent_wavevectors": 6, "frequency_cm-1": 22, "speed_km_per_s": 3.0, "lifetime_ps": 130, "percent_of_heat": 7.6}, {"branch": 2, "at": "q = (3/7, 1/7, 1/7)", "equivalent_wavevectors": 24, "frequency_cm-1": 18, "speed_km_per_s": 1.5, "lifetime_ps": 110, "percent_of_heat": 4.7}, {"branch": 2, "at": "q = (1/7, 1/7, 1/7)", "equivalent_wavevectors": 8, "frequency_cm-1": 8, "speed_km_per_s": 1.3, "lifetime_ps": 270, "percent_of_heat": 4.0}, {"branch": 1, "at": "q = (1/7, 1/7, 1/7)", "equivalent_wavevectors": 8, "frequency_cm-1": 8, "speed_km_per_s": 1.3, "lifetime_ps": 270, "percent_of_heat": 4.0}, {"branch": 1, "at": "q = (3/7, 1/7, 1/7)", "equivalent_wavevectors": 24, "frequency_cm-1": 18, "speed_km_per_s": 1.3, "lifetime_ps": 100, "percent_of_heat": 3.6}, {"branch": 2, "at": "q = (2/7, 2/7, 0)", "equivalent_wavevectors": 12, "frequency_cm-1": 20, "speed_km_per_s": 1.6, "lifetime_ps": 120, "percent_of_heat": 3.5}, {"branch": 1, "at": "q = (2/7, 0, 0)", "equivalent_wavevectors": 6, "frequency_cm-1": 12, "speed_km_per_s": 1.6, "lifetime_ps": 180, "percent_of_heat": 2.9}], "heat_capacity_weighted_anharmonic_linewidth_percent_of_frequency": 2.9, "cubic_forces_at_classical_thermal_displacements_percent_of_harmonic": 24, "four_phonon_percent_of_heat_carrying_phonons_scattering": 32, "tunnelling_percent_of_conductivity": null}, "ground_state": {"method": "r²SCAN+rVV10", "program": "dft", "energy_above_hull_meV_per_atom": 7, "magnetic_order": "none"}, "notes_on_the_results": {"notes": ["The conductivity would be 50% higher without four-phonon scattering, and unchanged in the relaxation-time approximation.", "Our own correction for the longest sound waves, which phono3py's mesh samples poorly, gives 16% of the conductivity.", "A separate calculation of its harmonic spectrum, by frozen waves, found no imaginary mode at its own wavevectors.", "The remaining notes are on the crystal's structure and ground state.", "The ground state's band edges weren't searched for again with spin–orbit coupling, so its gap with that may be too wide."]}, "run_times": {"this_property": ["Drawing of randomly displaced supercells: 1 s on 4 vCPUs (Intel Xeon).", "r²SCAN+rVV10 single point, 58 runs: from 14 s (48 atoms, 4 k-points) to 91 s (80 atoms, 9 k-points) on 16 vCPUs (AMD EPYC), summing to 28 min.", "r²SCAN DFPT permittivity and Born charges with their ground state (16 atoms, 4×4×4 k-mesh, 6×6×6 k-mesh for the density and further k-points of its own for the field's response): 2.7 min on 16 vCPUs (AMD EPYC).", "phono3py and FourPhonon, phonon Boltzmann transport with three-phonon scattering and randomly sampled four-phonon processes, after a fit of force constants to given forces (16 atoms, 343 three-phonon q-points): 47 s on 16 vCPUs (Intel Xeon).", "Together these used 8.5 vCPU-hours."]}}